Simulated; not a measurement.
{"formula": "Hf6MnIn2", "space_group": "P-62m", "property": "magnetocrystalline anisotropy and orbital moments", "method": {"name": "r²SCAN with spin–orbit coupling, in the projected form, by second variation, summed by tetrahedra", "program": "dft", "known_error": "On 20 ferromagnetic metals in our tests, given their measured structures and orders, it had the measured easy direction for 16 and the anisotropy constant within a factor of two for 10, but another order can reverse its sign. r²SCAN has no unique form for spins that can tilt. On 60 random magnets with small cells, in the DFT code but with smearing, older PAW data and coarser k-meshes, the spin–orbit part in its multicollinear form, which we trust less, differed from the projected form's by a median of 21%, and had the other sign for 6. In the projected form, second variation came within 10% of self-consistent runs for 56 of the 58 of those that had both."}, "notes": ["With so heavy an element, second variation can be a third off a self-consistent result.", "The anisotropy is for 0 K, and includes the dipolar energy. We haven't tested the orbital moments against measurements.", "An element's sites are numbered as they come in the structure.", "The remaining notes are on the crystal's structure and ground state.", "r²SCAN can give a metal moments that are too large, or that the real one lacks, and can choose the wrong order."], "values": {"anisotropy_constant_MJ_per_m3": 0.53, "anisotropy_energy_meV_per_magnetic_atom": 0.63, "easy_axis": "c", "hard_axis": "[120]", "direction_is_clear_of_the_k_point_error": true, "orbital_moments_μB": {"spins along c": {"Hf1": -0.054, "Mn": -0.04}, "spins along a": {"Hf1": -0.046, "Mn": -0.038}}}, "structure": {"cell": {"a": 8.083, "c": 3.362}, "sites": [["Hf", "3f", 0.3701, 0, 0], ["Hf", "3g", 0.7474, 0, 0.5], ["Mn", "1a", 0, 0, 0], ["In", "2d", "1/3", "2/3", 0.5]], "relaxed_in": "r²SCAN", "starting_structure": "a calculated one from the Alexandria database"}, "ground_state": {"method": "r²SCAN", "program": "dft", "energy_above_hull_meV_per_atom": 26, "magnetic_order": "antiferromagnetic"}, "notes_on_the_results": {"notes": ["In the calculated order, spins are opposed in all of the Mn–Mn pairs at 3.36 Å. The real crystal's pattern can be another.", "Spin–orbit coupling is added to the collinear state by second variation. In r²SCAN the spin moments within atomic spheres are Hf1 ±0.35 and ±0.22; Mn ±2.45 μB. The magnetic atoms are taken to be those of Mn.", "The easiest direction is c. Spins along a cost 0.63 meV per magnetic atom more, and along [120], the hardest, 0.94. The barrier between the first two is K = 0.53 MJ/m³, to within about 0.04 from the k-points and how they are summed. The order has less symmetry than the crystal, and this is for the domain whose spins are reversed by the shortest step along [110] and kept by that along a.", "In meV per magnetic atom, the energy along a less that along c is made of +0.53 from spin–orbit coupling in second variation with smearing, +0.10 from removing the smearing and −0.01 from the dipolar fields between the atoms (without a sample's shape). Half the change in each element's spin–orbit energy is Hf +0.66, Mn −0.08, In −0.10. That splits what two elements cause together equally between them, and would add up to the first part if second order were exact.", "Orbital moments are means over a site's atoms, projected on orthogonalised (Löwdin) atomic orbitals, in second variation, and positive where parallel to the atom's spin.", "The dipolar part is summed over the spin density of the run without spin–orbit coupling. It leaves out each atom's field on itself, taking an atom to be all the points that lie nearest to it. With touching spheres as the atoms, it would be +0.00 meV per magnetic atom, in place of −0.01.", "In its projected form, r²SCAN sees the spin density only along the direction that is being tested, so a tilt of the spins away from that direction has no exchange field.", "The finest k-mesh has 1,080 points. The directions' energies are summed on it by tetrahedra, which have no smearing but converge more slowly with the k-mesh. The density, the spin and orbital moments and the elements' shares have a Gaussian smearing of 0.1 eV. The PAW data and the cutoff, of 528 eV, are the defaults of the DFT code."]}, "run_times": {"this_property": ["r²SCAN single point (18 atoms, 135 k-points, spin-polarised): 58 s on 16 vCPUs (Intel Xeon).", "NumPy and SciPy, dipolar sum over the spin density: 8 s on 16 vCPUs (Intel Xeon).", "r²SCAN single point with force-theorem magnetic anisotropy, continued from the converged state (18 atoms, 135 k-points, 1,080-point k-mesh for the non-self-consistent bands, spin-polarised): 9.2 min on 16 vCPUs (Intel Xeon).", "Together these used 2.8 vCPU-hours."]}}